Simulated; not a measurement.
{"material": "amorphous SiO₂/largely crystalline HfO₂ with an oxide layer of 75% Sn and 25% Sc", "family": "dipole layers between amorphous silica and largely crystalline hafnia", "design": {"dopant": "Sc", "codopant": "Sn", "share": 75}, "added_cations_1e14_per_cm2": {"Sc": 1.81, "Sn": 5.44}, "method": "Learned potentials made this structure. NEP89 quenched the two films, and PET-MAD relaxed them, and then, with every mass set to 25 u, melted the middle of the stack at 5000 K, held it at 3200 K for 4.5 ps, cooled it to 1400 K in 9 ps and then to 100 K, and relaxed it. r²SCAN at 500 eV (PAW, Γ point, dipole correction) then relaxed it for up to 12 steps, towards 0.12 eV/Å. Atoms tagged 0 stayed where the potentials put them, and those tagged 2 moved as one body. The undoped stacks' and crystalline oxides' values were calculated beforehand in the DFT code, with the same PAW files. A threshold shift is the vacuum step of a blank, which is the same stack with a layer of HfO₂, less this stack's.", "check_against_measurements": "This method missed its check: for six elements, differences between mean shifts were 0.32 V off, where 0.25 was allowed and predicting no change gives 0.44. That supports a large change's direction, and not its size. The other quantities are unchecked. Measured with Sc alone, in other stacks: −0.05 V for a whole film of its oxide, with fixed charge taken out (Adachi et al., ECS Transactions 11(4), 157, 2007). No measured shift was compared for Sn.", "limits": "There is no silicon channel, gate metal or fixed charge, and the layer was put at the interface by hand. The potentials have no explicit long-range electrostatics. PET-MAD's energies favour large dipoles more than r²SCAN's do, so it probably exaggerates differences between layers. The slab's free faces can set its gap. The melt's height is fixed by an assumed volume for each oxide, which the added thickness mostly repeats.", "note": "This is one small glass. Its step scatters from glass to glass by 0.6 to 1.2 V, depending on the layer, so only the mean of many is a prediction. A state's shares are as the DFT code divides it among the atoms, and another division would give other shares.", "zero_of_the_shifts": "The blank only adds HfO₂ to HfO₂, which should shift nothing, yet its vacuum step lies 0.26 ± 0.05 V from that of the stack with no layer, for an unknown cause. So the zero of these shifts is unsure by about that much, and those from the blank were mostly more negative than the measured ones. This layer's mean shift is negative from the blank and positive from the stack with no layer, so the calculation doesn't show which way it moves a threshold.", "threshold_shift_of_all_cells_V": {"mean": -0.063, "standard_error": 0.071, "cells": 120, "mean_from_the_stack_with_no_layer": 0.221}, "r2SCAN": {"vacuum_step_hafnia_less_silica_eV": -2.433, "slab_gap_eV": 3.122, "highest_filled_state_shares": {"O": 0.95, "Si": 0.01, "Hf": 0.0, "Sn": 0.02, "Sc": 0.02}, "lowest_empty_state_shares": {"O": 0.55, "Si": 0.01, "Hf": 0.18, "Sn": 0.26, "Sc": 0.01}, "threshold_shift_V": 1.063, "largest_force_left_eV_per_angstrom": 0.099, "dopants": {"Sc": {"effective_coordination_number": 4.92, "oxygen_bond_angstrom": 2.042, "share_of_its_oxygens_on_Si": 0.38, "share_of_its_oxygens_on_Hf": 0.38}, "Sn": {"effective_coordination_number": 5.12, "oxygen_bond_angstrom": 2.028, "share_of_its_oxygens_on_Si": 0.29, "share_of_its_oxygens_on_Hf": 0.61}}, "Si_O_Si_bridges": 42, "oxygens_on_one_Si": 12, "O_O_bonds": 0}, "structure_from_the_learned_potentials": {"cell_angstrom": [10.5, 10.5, 29.0], "elements": "O O Si O O O O Si Si O O Si O O O Si O O Si Si Si O O Si O O O Si O O Si Si O O O O O Si Si O O O Si Si O O Si O O Si O O O O O O O O O Si O Si Si O O O O Si Si O O Si Hf O O O Hf Hf O O O Hf O Hf O Hf Hf O O Hf Hf O O O O Hf O O O O Hf Hf O Hf Hf O O O O O O O O O Hf Hf Hf Hf O O O O O Hf O O Hf O O O O Hf O O O Hf Hf O O O Hf O O O Sn O Sn O Sc O O Sn O O O O O O Sc Sn O Sn O O Sn O O", "tags": "10001011101011000110110111110011001110110101000100010101111001010000100011221212111121222222212221121212211211221112122212211111111212221122122111111111111111111111111", "positions_angstrom": [[8.787, 2.026, 10.905], [0.514, 7.755, 7.953], [7.578, 5.099, 5.992], [5.448, 2.96, 7.346], [7.792, 10.137, 10.232], [6.96, 9.418, 5.775], [7.624, 6.463, 13.83], [8.058, 3.263, 11.678], [3.462, 0.028, 9.38], [1.35, 4.02, 5.408], [1.249, 9.321, 12.903], [0.034, 3.964, 6.392], [10.465, 10.5, 10.872], [5.372, 7.586, 14.937], [3.249, 5.728, 5.638], [6.077, 6.374, 8.246], [7.47, 6.648, 5.418], [9.821, 6.271, 9.662], [9.136, 0.604, 10.168], [3.808, 7.034, 6.402], [4.982, 3.789, 11.194], [6.514, 3.308, 11.23], [5.039, 7.69, 5.573], [6.975, 2.521, 14.38], [10.464, 6.147, 12.38], [5.928, 7.654, 12.08], [5.678, 0.889, 10.868], [5.226, 6.659, 11.036], [6.71, 7.757, 7.679], [0.316, 5.029, 7.583], [6.274, 10.464, 9.667], [1.321, 9.725, 11.356], [4.504, 6.445, 7.776], [2.979, 3.756, 7.479], [7.789, 2.363, 15.827], [2.729, 0.111, 10.893], [8.653, 4.692, 11.286], [4.164, 3.02, 8.303], [9.383, 6.145, 11.217], [7.286, 9.012, 13.715], [4.05, 3.232, 5.155], [1.879, 6.027, 9.532], [5.555, 2.891, 5.74], [7.414, 7.693, 12.756], [9.461, 0.794, 8.586], [3.743, 1.508, 8.711], [9.966, 0.881, 7.056], [4.855, 9.65, 9.399], [0.534, 10.145, 6.744], [2.902, 4.169, 5.888], [2.411, 9.718, 8.483], [6.238, 6.263, 9.829], [6.595, 4.036, 5.228], [4.027, 2.853, 12.085], [0.008, 2.388, 6.78], [5.51, 9.994, 15.631], [8.44, 7.469, 11.545], [3.936, 7.303, 10.367], [1.444, 8.345, 10.512], [0.559, 6.25, 8.594], [9.084, 4.483, 5.826], [6.432, 8.835, 15.104], [1.488, 8.949, 7.398], [4.486, 3.862, 9.649], [8.576, 0.774, 6.246], [6.12, 1.372, 5.565], [6.996, 5.216, 7.527], [7.029, 0.372, 6.501], [2.377, 7.029, 10.746], [2.605, 8.134, 6.512], [6.599, 0.377, 8.125], [6.583, 7.89, 6.054], [9.53, 3.355, 16.47], [9.978, 7.952, 14.807], [6.555, 5.579, 23.837], [1.636, 0.331, 22.031], [4.412, 3.761, 19.735], [2.747, 9.078, 22.313], [7.145, 5.611, 16.256], [9.413, 3.829, 21.832], [0.478, 4.084, 18.033], [1.766, 5.623, 18.651], [8.225, 0.44, 18.159], [9.636, 3.784, 19.748], [4.112, 2.081, 23.801], [3.787, 0.419, 15.886], [0.16, 0.328, 23.418], [4.166, 0.332, 21.837], [9.361, 2.081, 23.792], [2.75, 2.081, 22.322], [7.997, 5.578, 22.309], [9.36, 5.584, 23.788], [6.556, 9.074, 23.837], [0.323, 2.155, 19.727], [1.304, 2.079, 23.845], [5.411, 0.325, 23.422], [4.163, 3.828, 21.838], [3.114, 0.511, 18.129], [3.002, 5.56, 20.207], [6.882, 3.826, 22.03], [4.568, 7.346, 19.744], [5.41, 7.326, 23.415], [8.723, 6.789, 17.926], [5.411, 3.827, 23.423], [7.998, 2.078, 22.315], [8.233, 5.543, 20.108], [3.043, 9.051, 20.055], [1.633, 3.829, 22.032], [5.708, 3.91, 17.926], [5.612, 9.071, 20.072], [9.41, 7.328, 21.826], [6.883, 0.327, 22.028], [3.053, 3.91, 18.165], [6.072, 7.365, 18.274], [6.734, 1.93, 17.899], [0.158, 3.829, 23.42], [4.442, 0.345, 19.728], [2.747, 5.58, 22.315], [1.302, 5.581, 23.839], [9.414, 0.332, 21.83], [3.253, 7.142, 18.095], [4.161, 7.326, 21.831], [6.555, 2.075, 23.841], [1.679, 2.091, 18.095], [5.235, 1.826, 16.567], [8.325, 2.14, 20.23], [9.53, 0.525, 19.692], [3.078, 2.113, 20.184], [8.091, 3.108, 13.322], [5.531, 5.517, 19.877], [5.759, 3.609, 14.643], [0.158, 7.328, 23.412], [8.556, 8.983, 19.918], [1.63, 7.329, 22.02], [4.113, 9.077, 23.787], [7.997, 9.078, 22.307], [6.988, 5.522, 18.317], [2.76, 2.279, 16.157], [6.881, 7.328, 22.02], [1.304, 9.076, 23.837], [9.597, 7.123, 19.682], [9.362, 9.079, 23.783], [4.111, 5.581, 23.793], [0.233, 1.841, 16.788], [0.977, 7.403, 13.554], [5.608, 2.084, 19.67], [2.036, 9.072, 18.254], [2.459, 6.714, 12.313], [3.559, 7.309, 15.945], [4.97, 5.281, 11.887], [0.618, 10.353, 18.709], [4.289, 3.561, 16.336], [6.318, 1.236, 13.698], [5.771, 0.088, 18.164], [0.312, 5.507, 20.087], [0.78, 7.497, 18.596], [7.552, 8.55, 16.305], [3.52, 0.461, 13.941], [5.933, 5.634, 14.614], [4.698, 1.079, 12.553], [9.837, 5.019, 15.591], [7.097, 9.118, 18.319], [8.328, 3.658, 18.117], [2.006, 6.784, 15.106], [8.791, 6.73, 15.708], [2.75, 9.213, 16.391], [4.269, 5.412, 15.838]]}, "structure_after_r2SCAN": {"cell_angstrom": [10.5, 10.5, 29.0], "elements": "O O Si O O O O Si Si O O Si O O O Si O O Si Si Si O O Si O O O Si O O Si Si O O O O O Si Si O O O Si Si O O Si O O Si O O O O O O O O O Si O Si Si O O O O Si Si O O Si Hf O O O Hf Hf O O O Hf O Hf O Hf Hf O O Hf Hf O O O O Hf O O O O Hf Hf O Hf Hf O O O O O O O O O Hf Hf Hf Hf O O O O O Hf O O Hf O O O O Hf O O O Hf Hf O O O Hf O O O Sn O Sn O Sc O O Sn O O O O O O Sc Sn O Sn O O Sn O O", "tags": "10001011101011000110110111110011001110110101000100010101111001010000100011221212111121222222212221121212211211221112122212211111111212221122122111111111111111111111111", "positions_angstrom": [[8.792, 2.041, 10.842], [0.514, 7.755, 7.953], [7.578, 5.099, 5.992], [5.448, 2.96, 7.346], [7.778, 10.145, 10.254], [6.96, 9.418, 5.775], [7.574, 6.439, 13.59], [8.062, 3.266, 11.606], [3.484, 0.016, 9.352], [1.35, 4.02, 5.408], [1.209, 9.293, 12.896], [0.034, 3.964, 6.392], [10.479, 10.514, 10.862], [5.323, 7.516, 14.677], [3.249, 5.728, 5.638], [6.077, 6.374, 8.246], [7.47, 6.648, 5.418], [9.766, 6.261, 9.574], [9.134, 0.598, 10.155], [3.808, 7.034, 6.402], [4.979, 3.821, 11.17], [6.507, 3.353, 11.217], [5.039, 7.69, 5.573], [6.89, 2.408, 14.16], [10.505, 6.148, 12.23], [5.932, 7.758, 11.918], [5.632, 1.002, 10.71], [5.212, 6.681, 10.985], [6.71, 7.757, 7.679], [0.316, 5.029, 7.583], [6.276, 10.468, 9.642], [1.316, 9.723, 11.359], [4.504, 6.445, 7.776], [2.979, 3.756, 7.479], [7.651, 2.198, 15.62], [2.762, 0.094, 10.89], [8.644, 4.703, 11.252], [4.164, 3.02, 8.303], [9.369, 6.146, 11.124], [7.301, 9.014, 13.577], [4.05, 3.232, 5.155], [1.828, 6.004, 9.587], [5.555, 2.891, 5.74], [7.421, 7.735, 12.589], [9.461, 0.794, 8.586], [3.743, 1.508, 8.711], [9.966, 0.881, 7.056], [4.866, 9.617, 9.407], [0.534, 10.145, 6.744], [2.902, 4.169, 5.888], [2.411, 9.718, 8.483], [6.233, 6.225, 9.822], [6.595, 4.036, 5.228], [3.997, 2.903, 12.044], [0.008, 2.388, 6.78], [5.387, 9.934, 15.32], [8.476, 7.509, 11.414], [3.897, 7.268, 10.334], [1.448, 8.347, 10.514], [0.559, 6.25, 8.594], [9.084, 4.483, 5.826], [6.359, 8.779, 14.895], [1.488, 8.949, 7.398], [4.481, 3.899, 9.633], [8.576, 0.774, 6.246], [6.12, 1.372, 5.565], [6.996, 5.216, 7.527], [7.029, 0.372, 6.501], [2.353, 7.017, 10.769], [2.605, 8.134, 6.512], [6.599, 0.377, 8.125], [6.583, 7.89, 6.054], [9.432, 3.223, 16.103], [9.846, 7.91, 14.629], [6.495, 5.452, 23.488], [1.576, 0.204, 21.682], [4.343, 3.66, 19.395], [2.687, 8.951, 21.964], [7.035, 5.515, 15.951], [9.353, 3.703, 21.484], [0.401, 3.981, 17.643], [1.696, 5.511, 18.281], [8.058, 0.306, 17.878], [9.57, 3.655, 19.396], [4.053, 1.954, 23.452], [3.67, 0.329, 15.61], [0.1, 0.201, 23.069], [4.106, 0.205, 21.488], [9.301, 1.954, 23.443], [2.69, 1.954, 21.973], [7.937, 5.452, 21.96], [9.3, 5.457, 23.439], [6.496, 8.947, 23.488], [0.229, 1.98, 19.278], [1.244, 1.952, 23.496], [5.351, 0.198, 23.073], [4.103, 3.701, 21.489], [2.859, 0.409, 17.818], [2.937, 5.446, 19.858], [6.822, 3.7, 21.681], [4.498, 7.201, 19.419], [5.35, 7.199, 23.066], [8.694, 6.603, 17.596], [5.351, 3.7, 23.074], [7.939, 1.951, 21.966], [8.189, 5.429, 19.774], [2.943, 8.93, 19.713], [1.573, 3.702, 21.683], [5.628, 3.808, 17.591], [5.496, 8.979, 19.736], [9.35, 7.201, 21.477], [6.823, 0.2, 21.679], [3.003, 3.842, 17.799], [6.027, 7.228, 18.012], [6.626, 1.809, 17.578], [0.098, 3.702, 23.072], [4.29, 0.253, 19.38], [2.687, 5.454, 21.966], [1.242, 5.454, 23.49], [9.354, 0.206, 21.481], [3.222, 7.026, 17.776], [4.101, 7.199, 21.482], [6.496, 1.948, 23.492], [1.616, 2.128, 17.662], [5.088, 1.742, 16.291], [8.243, 2.052, 19.899], [9.421, 0.388, 19.36], [2.994, 2.027, 19.839], [8.102, 3.026, 13.24], [5.475, 5.378, 19.572], [5.711, 3.535, 14.392], [0.098, 7.201, 23.064], [8.376, 8.821, 19.635], [1.57, 7.202, 21.672], [4.053, 8.95, 23.439], [7.937, 8.951, 21.958], [6.931, 5.388, 17.999], [2.675, 2.239, 15.803], [6.821, 7.201, 21.671], [1.245, 8.949, 23.488], [9.553, 7.026, 19.327], [9.302, 8.952, 23.434], [4.051, 5.454, 23.444], [0.148, 1.708, 16.444], [0.913, 7.36, 13.507], [5.504, 1.964, 19.347], [1.924, 8.936, 17.923], [2.489, 6.749, 12.349], [3.486, 7.204, 15.66], [5.002, 5.323, 11.906], [0.338, 9.866, 18.549], [4.235, 3.498, 15.976], [6.218, 1.163, 13.445], [5.579, -0.029, 17.813], [0.253, 5.379, 19.72], [0.726, 7.317, 18.199], [7.427, 8.474, 16.119], [3.377, 0.402, 13.69], [5.843, 5.577, 14.239], [4.561, 1.054, 12.338], [9.714, 4.894, 15.238], [6.937, 9.028, 18.077], [8.262, 3.537, 17.779], [1.793, 6.633, 15.123], [8.697, 6.609, 15.455], [2.67, 9.098, 16.084], [4.183, 5.332, 15.453]]}, "run_times": ["melt and quench of 2 cells with the learned potential PET-MAD, 64 runs (167 atoms): 2,119 to 5,516 s each on 4 vCPUs (AMD EPYC, Intel Xeon).", "r²SCAN relaxation, 127 runs (167 atoms): 116 to 1,240 s each on 16 vCPUs (AMD EPYC, Intel Xeon).", "HSE06 single point, 4 runs (167 atoms): 439 to 842 s each on 16 vCPUs (AMD EPYC, Intel Xeon)."]}